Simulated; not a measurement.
{"formula": "Sr6ScRu2O12", "space_group": "C2/m", "property": "lattice thermal conductivity", "of": {"temperature_K": 600}, "method": {"name": "the phonons' Boltzmann equation by relaxation times, with three-phonon and isotope scattering but none by electrons or spins, and wave-like tunnelling between branches, on forces from r²SCAN", "program": "The DFT code and phono3py 4.13, with our own scripts for the force constants", "known_error": "In our tests near 300 K, some in PBEsol, crystals that were too anharmonic for this method or had imaginary modes came out at 0.3 to 4 times the measured value."}, "notes": ["The crystal is taken as perfectly ordered, and any mixing of its elements on one kind of site, as in a solid solution, would usually lower the conductivity, and greatly if their masses differ widely.", "An element's sites are numbered in the order in which the structure lists them.", "The supercells' electrons are smeared by 0.2 eV, which weakens any anomaly that comes from the Fermi surface.", "Wavevectors q are in the reciprocal axes of the conventional cell.", "The remaining notes are on the crystal's structure and ground state.", "Without a U, r²SCAN can turn an insulating oxide or halide with moments into a metal.", "r²SCAN can give a metal moments that are too large, or that the real one lacks, and can choose the wrong order."], "caution": "Some of these results are doubtful; see the notes after them.", "values": {"conductivity_W_per_m_K": null}, "structure": {"cell": {"a": 16.791, "b": 5.599, "c": 6.883, "beta": 113.98}, "sites": [["Sr", "4i", 0.118, 0, 0.7122], ["Sr", "4i", 0.2124, 0, 0.2888], ["Sr", "4i", 0.4508, 0, 0.7108], ["Sc", "2a", 0, 0, 0], ["Ru", "4i", 0.3328, 0, 0.0015], ["O", "4e", 0.25, 0.25, 0], ["O", "4i", 0.0587, 0, 0.3334], ["O", "4i", 0.2805, 0, 0.6835], ["O", "4i", 0.3839, 0, 0.3171], ["O", "8j", 0.0855, 0.2583, -0.0025]], "relaxed_in": "r²SCAN", "starting_structure": "a guess, made by putting other elements into another crystal's structure, and relaxing or resizing it with learned potentials"}, "ground_state": {"method": "r²SCAN", "program": "dft", "energy_above_hull_meV_per_atom": 0, "magnetic_order": "ferromagnetic", "kind_of_order_is_decided_in_this_method": false}, "notes_on_the_results": {"notes": ["The conductivity isn't settled, since the fitted force constants give imaginary phonons, among them one of 22i cm⁻¹ at the zone-boundary point q = (1, 0, 0) (in the Brillouin zone of C2/m), with 72% of its kinetic energy on O (25% on O2 and 13% on O4) and 28% on Sr (19% on Sr3), so the crystal may be unstable at 0 K in this method, though the error from the fit or the k-points can be as large in a soft mode.", "With the imaginary modes simply left out, phono3py gives 1.7 W/(m K) at 600 K, as a mean over directions, with principal values from 1.5 to 1.8. That is by relaxation times and tunnelling, and without four-phonon scattering. It may be far off, and counts as no value. In our test in DFT, five real crystals with modes of up to 110i cm⁻¹ came out at 0.3 to 1.9 times their measured conductivities.", "The forces are those of the ferromagnetic state that was calculated, at 0 K. Heat that the spins carry is left out, and so is their scattering of phonons. That scattering would lower the lattice's part, above all where the spins are disordered. In r²SCAN the crystal has no gap, or one of under 0.1 eV. Heat that electrons carry, which is most of a good metal's, is left out, and so is their scattering of phonons. In our test, InAs, InSb and black phosphorus, whose calculated gaps are under 0.1 eV, came within 13% of their measured conductivities. Cu, TiC and θ-TaN came within 15% of the lattice's part in published calculations that have that scattering, but W was 4 times as high. Al was about 2 to 3.5 times as high as published even without it. TiN, HfN, TaC and NbC, which were checked for their high values, were 4 to 9 times as high as published lattice parts.", "Its harmonic spectrum, by frozen waves, leaves it unsettled whether any mode is imaginary. The lowest came out at 7i cm⁻¹ at the zone-boundary point q = (1, 0, 0).", "The remaining notes are on the crystal's structure and ground state.", "The magnetic order is undecided, since the lowest states are too close to rank with confidence.", "The ground state leaves out spin–orbit coupling, which is strong on Ru, and can change or remove the moments, and with them the order and any gap."]}, "run_times": {"this_property": ["Drawing of randomly displaced supercells: 2 s on 4 vCPUs (Intel Xeon).", "r²SCAN single point, 74 runs (spin-polarised): from 28 s (63 atoms, 18 k-points) to 5.7 min (105 atoms, 40 k-points) on 16 vCPUs (AMD EPYC), summing to 2.1 h.", "phono3py, harmonic phonons, after a fit of force constants to given forces (21 atoms, 294 q-points): 3.5 min on 16 vCPUs (AMD EPYC).", "phono3py, phonon Boltzmann transport by relaxation times with three-phonon scattering, after a fit of force constants to given forces (21 atoms, 294 q-points): 6.5 min on 16 vCPUs (AMD EPYC).", "Together these used 37 vCPU-hours."]}}